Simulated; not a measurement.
{"formula": "SrGaPaO5", "space_group": "C2/c", "property": "relaxed structure and formation energy", "method": {"name": "r²SCAN", "program": "dft", "known_error": "On compounds of Pa to Cm in our tests, with or without rVV10, it missed over 50 measured formation enthalpies by 0.07 to 0.08 eV per atom and 147 volumes by 2.2% on average. Its competing phases and elements may have used any of our builds. Put on one zero, their energies agreed within 0.13 meV per atom in nine of ten, but about one magnetic run in fifty ended in another state."}, "notes": ["A learned potential took the relaxation's first steps, and DFT finished it. No distortion of lower symmetry was looked for, except any that an order of spins or orbitals brings, so the crystal may be unstable against one.", "The values with spin–orbit coupling rest on a further run, with no atom moved. All the others leave it out. With Pa to Cm we haven't tested the coupling's effect on the formation energy against measurement, and it can differ much between functionals and between programs.", "The hull is built from a list of measured and predicted phases of these elements, in the same method. Most of those were relaxed by a learned potential and then loosely by DFT, which in a few left the potential's cell as it was.", "In our tests the cohesive energies of Th to Cm missed by up to 1 eV per atom.", "A label such as O1 counts that element's sites, in the structure's order.", "Our list of phases has no other structure of this formula, so none was compared.", "Few compounds of Pa have been made, so a missing competing phase is likelier than usual.", "Protactinium has no stable isotope, so this crystal is radioactive.", "Where empty 5f levels set the gap, that in r²SCAN can be far narrower than a hybrid functional's, and we haven't tested it against measurement.", "With spin–orbit coupling a gap in r²SCAN is usually too narrow, so it needn't be nearer the real one than the gap without."], "values": {"formation_energy_eV_per_atom": -3.18, "energy_above_hull_meV_per_atom": 70, "cohesive_energy_eV_per_atom": 6.33, "band_gap_eV": 3.77, "gap_is_direct": false, "least_direct_gap_eV": 3.79, "density_g_per_cm3": 6.21, "volume_Å3_per_atom": 15.66, "magnetic_order": "none", "formation_energy_with_spin_orbit_eV_per_atom": -3.196, "band_gap_with_spin_orbit_eV": 3.5, "least_direct_gap_with_spin_orbit_eV": 3.5, "dimensions_of_bonding": 3, "is_polar": false, "nearest_neighbours_Å": {"Ga–O": 1.85, "Pa–O": 2.14, "Sr–O": 2.44}, "neighbours": {"Sr": "7 O (5 at 2.44 to 2.60 and 2 at 3.01 Å) [2 more O at 3.54 Å]", "Ga": "4 O (2 at 1.85 and 2 at 1.86 Å) [GaO₄ tetrahedron, angles 100 to 115°]", "Pa": "6 O (2 at 2.14, 2 at 2.17 and 2 at 2.21 Å) [PaO₆ octahedron, angles 86 to 94°]", "O1": "2 Pa at 2.14 Å (135° apart) and 1 Sr at 2.44 Å", "O2": "1 Ga at 1.85 Å, 1 Pa at 2.21 Å and 2 Sr at 2.60 and 3.01 Å", "O3": "1 Ga at 1.86 Å, 1 Pa at 2.17 Å and 1 Sr at 2.58 Å"}, "shortest_distances_of_other_pairs_Å": {"Sr–Ga": 3.33, "Ga–Pa": 3.65, "Sr–Pa": 3.68, "Pa–Pa": 3.95}, "lowest_mixture_of_other_formulas": [{"formula": "SrPa2O6", "space_group": "C2/m", "share_of_atoms": 0.562, "formation_energy_eV_per_atom": -3.865, "structure_is_from": "our own calculations"}, {"formula": "SrGa2O4", "space_group": "P2_1/c", "share_of_atoms": 0.438, "formation_energy_eV_per_atom": -2.46, "structure_is_from": "the Materials Project"}], "energy_above_that_mixture_meV_per_atom": 70}, "structure": {"cell": {"a": 7.122, "b": 9.669, "c": 7.896, "beta": 112.83}, "sites": [["Sr", "4e", 0, 0.3381, 0.25], ["Ga", "4e", 0, 0.6826, 0.25], ["Pa", "4a", 0, 0, 0], ["O", "4e", 0, 0.0855, 0.25], ["O", "8f", 0.1086, 0.2056, 0.6203], ["O", "8f", 0.1828, 0.4401, 0.9115]], "relaxed_in": "r²SCAN", "before_relaxation": {"source": "a calculated one from the Alexandria database", "space_group": "C2/c", "cell": {"a": 7.228, "b": 9.74, "c": 7.991, "beta": 113.42}, "sites": [["Sr", "4e", 0, 0.336, 0.25], ["Ga", "4e", 0, 0.6825, 0.25], ["Pa", "4a", 0, 0, 0], ["O", "4e", 0, 0.0831, 0.25], ["O", "8f", 0.1057, 0.2063, 0.618], ["O", "8f", 0.1851, 0.4422, 0.9085]]}}, "notes_on_the_results": {"notes": ["Through its 7 O, Sr shares edges with 2 Sr, 1 Ga and 4 Pa, and corners with 4 Ga. Through its 4 O, Ga shares an edge with 1 Sr, and corners with 4 Sr and 4 Pa. Through its 6 O, Pa shares edges with 4 Sr, and corners with 4 Ga and 2 Pa (Pa–O–Pa 135°).", "The formation energy is relative to fcc Sr (ferromagnetic in r²SCAN, unlike the real metal; the moments lower that metal by about 8 meV per Sr atom), α-Ga, tetragonal Pa and O₂ molecules.", "No moments survive from a start with parallel spins.", "The band gap is indirect, from the zone-boundary point k = (0, 1, 0) to the zone-boundary point k = (0.5, 0.5, 0). The least direct gap lies at the zone-boundary point k = (0, 1, 0). Here k is in the reciprocal axes of the conventional cell."]}, "run_times": {"relaxation_and_ground_state": ["The learned potential PET-MAD, first guess at the structure, which DFT may not use (16 atoms): 9 s on 4 vCPUs (AMD EPYC).", "r²SCAN single point, 2 runs (16 atoms): 9 s (24 k-points) and 21 s (45 k-points, spin-polarised) on 4 vCPUs (Intel Xeon).", "r²SCAN single point (16 atoms, 180 k-points): 22 s on 16 vCPUs (Intel Xeon).", "r²SCAN relaxation (16 atoms, 45 k-points, 6 steps): 10 s on 16 vCPUs (Intel Xeon).", "r²SCAN single point with band energies, 2 runs (16 atoms, 45 k-points): 10 s (bands at 47 k-points) and 12 s (bands at 108 k-points) on 16 vCPUs (Intel Xeon).", "r²SCAN single point with band energies (16 atoms, 45 k-points, bands at 33 k-points): 25 s on 4 vCPUs (Intel Xeon).", "r²SCAN+SOC single point with band energies, 2 runs (16 atoms, 24 k-points): 16 s (bands at 10 k-points) and 35 s (with a search for the band edges over many further k-points) on 16 vCPUs (Intel Xeon).", "Together these used 32 vCPU-minutes."]}}